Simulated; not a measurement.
{"formula": "CmVO4", "space_group": "I4_1/amd", "property": "refractive index and optical absorption", "method": {"name": "r²SCAN by independent particles, moved to HSE06's gap, without excitons, local fields, phonons or spin–orbit coupling", "program": "dft", "known_error": "We have no test on magnets, and in our tests on 54 other crystals with direct gaps over 1.2 eV, it missed the refractive index measured below the gap by 3% on average."}, "notes": ["In a magnet one shift for all transitions is crude, and those within an ion's own shell, which colour many such crystals, are missing. If p, d or f levels of Cm form a band edge, spin–orbit coupling mixes them, which can brighten a weak or forbidden transition, though not one that parity forbids, and can shrink the spread between polarisations. r²SCAN misplaces the f levels of Cm, so the transitions from or to them are unreliable.", "Spin–orbit coupling, which is left out, narrows the band gap by an estimated 0.72 eV, and may move the onsets by as much.", "The onsets share the error of HSE06's gap. We have no test on such magnets, and in our tests on four magnetic dioxides of actinides HSE06 missed the measured gap by 0.3 eV on average.", "The remaining notes are on the crystal's structure and ground state.", "Nearly all the compounds of Cm from which the hull is built are copies of like elements' compounds, so a missing competing phase is likelier than usual.", "The gap in r²SCAN is typically 20 to 30% too narrow, by our tests.", "With spin–orbit coupling a gap in r²SCAN is usually too narrow, so it needn't be nearer the real one than the gap without.", "r²SCAN can choose the wrong magnetic order, or give one to a crystal that really has none."], "values": {"refractive_index_at_long_wavelengths": 2.07, "electronic_permittivity": 4.3, "refractive_index_at_589_nm": 2.13, "refractive_index_at_589_nm_by_polarisation": {"across c": 2.08, "along c": 2.23}, "birefringence_at_long_wavelengths": 0.141, "birefringence_at_589_nm": 0.151, "abbe_number": 28, "onset_of_direct_absorption_at_1_per_μm_eV": 4.34, "onset_above_band_gap_eV": 0.13, "onset_of_direct_absorption_at_10_per_μm_eV": 4.88, "direct_absorption_at_589_nm_per_μm": 0, "efficiency_of_an_ideal_solar_cell_0.5_μm_thick_by_direct_absorption_percent": 0.0}, "structure": {"origin_choice": 2, "cell": {"a": 7.302, "c": 6.415}, "sites": [["Cm", "4a", 0, 0.75, 0.125], ["V", "4b", 0, 0.25, 0.375], ["O", "16h", 0, 0.0689, 0.2059]], "relaxed_in": "r²SCAN", "starting_structure": "a guess, made by putting other elements into another crystal's structure, with its cell estimated from like compounds, by learned potentials and a fit to DFT's volumes"}, "ground_state": {"method": "r²SCAN", "program": "dft", "energy_above_hull_meV_per_atom": 0, "magnetic_order": "antiferromagnetic"}, "notes_on_the_results": {"notes": ["Every transition is moved up by 1.52 eV, which makes the least direct gap 4.21 eV, as in HSE06. That is also its band gap.", "The transition across r²SCAN's least direct gap, at Γ, is weak: its Kane energy 2|p|²/m is 0.21 eV, as a mean over polarisations (0.31 across c and 0.00 along c). That is summed over the 2 transitions within about 0.03 eV of the lowest. The first transition at that point whose mean Kane energy is 1 eV or more lies 2.70 eV higher.", "Some polarisation reaches 1 per μm at 4.26 eV, and at 4.54 eV all of them do, a spread of 0.28 eV. By axis, it is first reached at 4.26 eV across c and 4.54 eV along c.", "Up to 11 eV, the mean ε₂, smoothed by 0.1 eV, has peaks of 4.2 at 5.2 eV, 5.5 at 6.8 eV, 6.3 at 9.1 eV and 5.8 at 9.7 eV."]}, "run_times": {"this_property": ["HSE06 single point with band energies (12 atoms, 45 k-points, bands at 4 k-points, spin-polarised): 9.2 min on 16 vCPUs (AMD EPYC).", "r²SCAN single point with independent-particle optics, 2 runs (12 atoms, 6×6×6 k-mesh, spin-polarised): 85 s (1 k-point for the optics, 54 empty bands) and 11 min (71 empty bands, k·p interpolation between the k-points) on 4 vCPUs (Intel Xeon).", "Together these used 3.3 vCPU-hours."]}}